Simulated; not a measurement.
{"formula": "KTlSn2Br6", "space_group": "R3", "property": "band gap", "method": {"name": "HSE06, without phonons or spin–orbit coupling, but for the values that name the coupling", "program": "dft", "known_error": "In our tests on 56 compounds of Tl, Pb or Bi, HSE06 without spin–orbit coupling missed the measured gap by 0.5 eV on average, and was usually too wide."}, "notes": ["HSE06's band edges were sought on its k-mesh, at points where the ground state's bands lie at or near their edges, and where its own levels pointed to a narrower gap. So a place that symmetry doesn't fix is usually taken from those bands, and is only rough.", "The change that spin–orbit coupling makes to the gap is from HSE06 made self-consistent with it.", "If this is a halide perovskite, its gap with the coupling is far too narrow: in our tests by 0.5 eV with germanium, and in static cubic cells by 1.1 to 2.1 with tin and 1.5 with lead.", "Coordinates of k are in the reciprocal axes of the conventional cell."], "caution": "The crystal's structure or ground state is in some doubt; see the notes after the results.", "structure": {"cell": {"a": 8.355, "c": 17.534}, "sites": [["K", "3a", 0, 0, 0], ["Tl", "3a", 0, 0, 0.5048], ["Sn", "3a", 0, 0, 0.2654], ["Sn", "3a", 0, 0, 0.7607], ["Br", "9b", 0.0477, 0.6285, 0.5204], ["Br", "9b", 0.0575, 0.412, 0.027]], "relaxed_in": "r²SCAN+rVV10", "starting_structure": "a calculated one from the Alexandria database"}, "values": {"band_gap_eV": 3.23, "gap_type": "indirect, but nearly direct", "valence_top_at": "Γ", "conduction_bottom_at": "near k = (0.72, −0.48, 0.57)", "least_direct_gap_eV": 3.25, "least_direct_gap_at": "Γ", "band_gap_with_spin_orbit_eV": 2.99, "gap_type_with_spin_orbit": "direct, or nearly so", "least_direct_gap_with_spin_orbit_eV": 2.99}, "ground_state": {"method": "r²SCAN+rVV10", "program": "dft", "energy_above_hull_meV_per_atom": 43, "band_gap_eV": 2.82, "band_gap_with_spin_orbit_eV": 2.62, "magnetic_order": "none"}, "notes_on_the_results": {"notes": ["The remaining notes are on the crystal's structure and ground state.", "The crystal's relaxation moved far from the starting structure."]}, "run_times": {"this_property": ["HSE06 single point with band energies, 2 runs (10 atoms): 12 s (16 k-points, bands at 3 k-points) and 17 s (3×3×3 k-mesh, bands at 6 k-points) on 16 vCPUs (AMD EPYC).", "HSE06+SOC single point with band energies (10 atoms, 16 k-points, bands at 3 k-points): 4.8 min on 16 vCPUs (Intel Xeon).", "Together these used 84 vCPU-minutes."]}}